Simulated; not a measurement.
{"material": "amorphous SiO₂/largely crystalline HfO₂ with an oxide layer of 50% Sm and 50% Sr", "family": "dipole layers between amorphous silica and largely crystalline hafnia", "design": {"dopant": "Sm", "codopant": "Sr", "share": 50}, "added_cations_1e14_per_cm2": {"Sm": 3.63, "Sr": 3.63}, "method": "Learned potentials made this structure. NEP89 quenched the two films, and PET-MAD relaxed them, and then, with every mass set to 25 u, melted the middle of the stack at 5000 K, held it at 3200 K for 4.5 ps, cooled it to 1400 K in 9 ps and then to 100 K, and relaxed it. r²SCAN in our DFT code at 500 eV (PAW, Γ point, dipole correction) then relaxed it for up to 12 steps, towards 0.12 eV/Å. Atoms tagged 0 stayed where the potentials put them, and those tagged 2 moved as one body. The undoped stacks' and crystalline oxides' values were calculated beforehand in our DFT code, with the same PAW files. A threshold shift is the vacuum step of a blank, which is the same stack with a layer of HfO₂, less this stack's. The learned potential is poor for open 4f shells, so it melted Y in place of Sm, and only the DFT relaxation tells the two apart. There Sm is trivalent, with its 4f electrons held in the core, so their levels are left out of the gap.", "check_against_measurements": "This method missed its check: for six elements, differences between mean shifts were 0.32 V off, where 0.25 was allowed and predicting no change gives 0.44. That supports a large change's direction, and not its size. The other quantities are unchecked. No measured shift was compared for Sm. Measured with Sr alone, in other stacks: the most negative of five caps of unknown dose (Kirsch et al., Applied Physics Letters, 2008), whose shifts were 0.25 to 0.6 V in size (Sivasubramani et al., VLSI Symposium 2007).", "limits": "There is no silicon channel, gate metal or fixed charge, and the layer was put at the interface by hand. The potentials have no explicit long-range electrostatics. PET-MAD's energies favour large dipoles more than r²SCAN's do, so it probably exaggerates differences between layers. The slab's free faces can set its gap. The melt's height is fixed by an assumed volume for each oxide, which the added thickness mostly repeats.", "note": "This is one small glass. Its step scatters from glass to glass by 0.6 to 1.2 V, depending on the layer, so only the mean of many is a prediction. A state's shares are as our DFT code divides it among the atoms, and another division would give other shares.", "caution": "Some of these results are doubtful; see the notes after them.", "zero_of_the_shifts": "The blank only adds HfO₂ to HfO₂, which should shift nothing, yet its vacuum step lies 0.26 ± 0.05 V from that of the stack with no layer, for an unknown cause. So the zero of these shifts is unsure by about that much, and those from the blank were mostly more negative than the measured ones.", "threshold_shift_of_all_cells_V": {"mean": -0.923, "standard_error": 0.067, "cells": 128, "mean_from_the_stack_with_no_layer": -0.659}, "r2SCAN": {"vacuum_step_hafnia_less_silica_eV": -0.918, "slab_gap_eV": 4.174, "highest_filled_state_shares": {"O": 0.93, "Si": 0.0, "Hf": 0.04, "Sr": 0.02, "Sm": 0.0}, "lowest_empty_state_shares": {"O": 0.49, "Si": 0.05, "Hf": 0.0, "Sr": 0.05, "Sm": 0.41}, "threshold_shift_V": -0.784, "largest_force_left_eV_per_angstrom": 0.109, "dopants": {"Sm": {"effective_coordination_number": 5.39, "oxygen_bond_angstrom": 2.32, "share_of_its_oxygens_on_Si": 0.6, "share_of_its_oxygens_on_Hf": 0.45}, "Sr": {"effective_coordination_number": 5.74, "oxygen_bond_angstrom": 2.589, "share_of_its_oxygens_on_Si": 0.67, "share_of_its_oxygens_on_Hf": 0.48}}, "Si_O_Si_bridges": 39, "oxygens_on_one_Si": 18, "O_O_bonds": 0}, "structure_from_the_learned_potentials": {"cell_angstrom": [10.5, 10.5, 29.0], "elements": "O O O O O Si Si Si Si O Si Si O O O O O O O O Si Si O O Si Si O O O O Si O O Si Si O O Si O O Si Si Si Si O Si O O O O O O Si Si O O O Si O O O O O Si O O O O O Si O O Hf O Hf Hf Hf Hf O O O O O O O O O O O Hf O O O O O O O O O O O O O O Hf Hf Hf O O O O O Hf Hf Hf O O O O O Hf Hf Hf Hf Hf Hf O Hf O Hf Hf O O O O O Hf Hf O O Hf O O O O Sr O Sm Sr O Sr O Sm O O O Sm Sm O Sr O O", "tags": "011010011110010011100101011000111100001111111011100001110000000000111001221111211121211221222121121212211212212121211212122122221122111121222112111111111111111111", "positions_angstrom": [[1.5, 6.109, 8.597], [0.894, 2.875, 12.408], [1.488, 9.437, 11.403], [9.453, 1.032, 5.27], [6.753, 4.064, 12.762], [4.208, 8.184, 6.276], [9.647, 2.476, 6.065], [5.918, 4.711, 11.513], [0.231, 8.391, 11.712], [4.161, 10.148, 11.087], [8.099, 4.524, 9.458], [3.072, 6.487, 8.464], [7.533, 4.379, 7.967], [4.752, 3.752, 11.036], [8.498, 3.562, 5.652], [2.8, 2.696, 7.59], [2.298, 1.719, 9.855], [7.736, 4.746, 15.197], [3.118, 5.727, 15.245], [9.347, 2.106, 7.628], [7.524, 4.675, 6.38], [8.043, 4.594, 13.612], [7.769, 8.031, 7.709], [2.595, 5.431, 12.028], [6.704, 9.218, 7.739], [10.497, 6.613, 8.952], [5.269, 6.177, 12.021], [3.265, 4.152, 5.505], [8.193, 6.123, 5.996], [9.105, 8.671, 5.469], [2.987, 9.547, 12.109], [5.873, 9.732, 16.207], [9.033, 0.582, 9.774], [10.033, 2.175, 12.951], [9.963, 10.041, 5.782], [0.976, 9.902, 5.262], [5.645, 8.907, 6.554], [2.952, 1.328, 8.454], [6.508, 0.935, 10.604], [2.952, 10.212, 13.563], [4.328, 5.221, 16.156], [3.671, 6.537, 11.589], [8.043, 1.524, 10.666], [6.895, 9.416, 14.981], [9.504, 5.36, 9.347], [2.338, 2.895, 6.033], [8.789, 1.562, 12.079], [3.648, 6.695, 9.968], [7.823, 8.0, 14.915], [3.351, 7.867, 7.629], [0.69, 3.065, 5.901], [9.98, 10.101, 7.404], [4.397, 5.188, 6.143], [5.258, 0.048, 9.947], [5.956, 9.232, 9.229], [7.025, 5.299, 10.421], [5.934, 4.643, 5.94], [2.359, 10.478, 5.878], [3.961, 5.355, 7.712], [3.424, 9.337, 5.456], [2.252, 0.192, 7.51], [2.692, 1.472, 5.283], [4.458, 0.77, 8.718], [8.807, 7.499, 6.602], [10.143, 7.243, 7.465], [4.354, 6.725, 5.528], [0.044, 7.546, 10.286], [8.151, 3.041, 10.088], [10.391, 1.054, 14.035], [9.003, 0.622, 8.185], [7.481, 0.161, 7.756], [3.479, 7.961, 12.355], [3.994, 4.951, 23.309], [5.144, 3.2, 23.734], [8.195, 8.223, 19.625], [5.453, 3.208, 18.073], [0.648, 10.194, 18.111], [0.434, 3.116, 18.216], [10.393, 3.21, 23.738], [1.434, 4.884, 18.171], [4.129, 6.671, 19.863], [1.638, 3.149, 20.088], [2.701, 3.208, 23.684], [9.161, 5.273, 17.734], [5.464, 4.951, 21.92], [7.113, 10.182, 19.734], [9.338, 6.617, 19.905], [5.463, 8.453, 21.917], [10.39, 10.209, 23.732], [5.589, 10.333, 18.183], [7.948, 10.207, 23.683], [7.99, 8.457, 21.726], [5.464, 1.454, 21.915], [6.92, 1.698, 17.893], [2.699, 10.204, 23.68], [9.737, 8.884, 18.616], [1.911, 8.497, 18.045], [2.743, 1.46, 21.725], [1.774, 1.516, 18.012], [2.741, 8.458, 21.72], [9.345, 3.328, 19.575], [5.141, 10.203, 23.73], [5.138, 6.701, 23.732], [6.024, 9.072, 13.644], [5.529, 6.675, 18.364], [1.329, 10.21, 22.207], [3.04, 1.479, 19.61], [7.992, 4.956, 21.728], [10.389, 6.706, 23.734], [6.663, 4.895, 18.115], [7.947, 6.71, 23.683], [9.657, 1.182, 18.315], [6.582, 3.204, 22.208], [8.126, 1.642, 19.562], [1.332, 3.21, 22.209], [4.666, 8.501, 18.149], [6.765, 6.691, 20.09], [7.993, 1.459, 21.727], [7.376, 7.638, 17.82], [7.951, 3.207, 23.685], [2.831, 5.012, 19.613], [3.991, 8.452, 23.306], [9.242, 8.456, 23.311], [8.158, 4.974, 19.543], [6.578, 6.703, 22.208], [9.245, 4.956, 23.312], [2.697, 6.708, 23.676], [3.997, 1.453, 23.308], [1.646, 6.74, 20.091], [8.16, 6.381, 16.319], [6.58, 10.205, 22.208], [0.213, 8.458, 21.921], [4.116, 3.288, 19.58], [6.82, 3.182, 20.046], [4.231, 10.278, 19.823], [4.037, 5.242, 17.832], [9.245, 1.459, 23.312], [3.103, 8.472, 19.641], [0.215, 1.462, 21.921], [2.742, 4.953, 21.723], [1.327, 6.707, 22.205], [10.019, 7.043, 15.964], [4.383, 1.375, 17.882], [0.213, 4.957, 21.919], [1.636, 10.258, 20.034], [8.611, 2.154, 15.846], [9.248, 3.478, 13.662], [9.955, 9.214, 14.592], [0.905, 5.529, 14.128], [4.885, 3.681, 16.137], [1.935, 1.444, 15.293], [0.632, 7.722, 13.148], [7.406, 7.745, 12.533], [0.292, 3.057, 16.285], [8.546, 5.984, 12.994], [0.705, 10.05, 16.146], [2.608, 3.347, 11.143], [0.337, 6.809, 18.198], [8.08, 10.492, 14.934], [3.95, 8.27, 14.963], [5.48, 6.426, 16.18], [9.212, 8.914, 12.129]]}, "structure_after_r2SCAN": {"cell_angstrom": [10.5, 10.5, 29.0], "elements": "O O O O O Si Si Si Si O Si Si O O O O O O O O Si Si O O Si Si O O O O Si O O Si Si O O Si O O Si Si Si Si O Si O O O O O O Si Si O O O Si O O O O O Si O O O O O Si O O Hf O Hf Hf Hf Hf O O O O O O O O O O O Hf O O O O O O O O O O O O O O Hf Hf Hf O O O O O Hf Hf Hf O O O O O Hf Hf Hf Hf Hf Hf O Hf O Hf Hf O O O O O Hf Hf O O Hf O O O O Sr O Sm Sr O Sr O Sm O O O Sm Sm O Sr O O", "tags": "011010011110010011100101011000111100001111111011100001110000000000111001221111211121211221222121121212211212212121211212122122221122111121222112111111111111111111", "positions_angstrom": [[1.5, 6.109, 8.597], [0.914, 2.88, 12.352], [1.527, 9.434, 11.275], [9.453, 1.032, 5.27], [6.752, 4.038, 12.649], [4.208, 8.184, 6.276], [9.647, 2.476, 6.065], [5.914, 4.722, 11.432], [0.262, 8.415, 11.608], [4.184, 10.16, 11.05], [8.108, 4.534, 9.448], [3.072, 6.487, 8.464], [7.533, 4.379, 7.967], [4.773, 3.767, 10.899], [8.498, 3.562, 5.652], [2.8, 2.696, 7.59], [2.235, 1.632, 9.826], [7.706, 4.717, 15.063], [3.147, 5.861, 15.078], [9.347, 2.106, 7.628], [7.524, 4.675, 6.38], [8.03, 4.611, 13.486], [7.769, 8.031, 7.709], [2.579, 5.487, 12.029], [6.704, 9.218, 7.739], [10.496, 6.601, 8.927], [5.253, 6.162, 11.978], [3.265, 4.152, 5.505], [8.193, 6.123, 5.996], [9.105, 8.671, 5.469], [2.992, 9.566, 12.028], [5.825, 9.814, 16.002], [9.039, 0.594, 9.768], [10.039, 2.207, 12.883], [9.963, 10.041, 5.782], [0.976, 9.902, 5.262], [5.645, 8.907, 6.554], [2.952, 1.328, 8.454], [6.518, 0.95, 10.572], [2.919, 10.262, 13.46], [4.38, 5.328, 15.94], [3.669, 6.564, 11.583], [8.045, 1.54, 10.65], [6.858, 9.492, 14.79], [9.529, 5.334, 9.326], [2.338, 2.895, 6.033], [8.781, 1.563, 12.059], [3.654, 6.696, 9.956], [7.727, 8.041, 14.726], [3.351, 7.867, 7.629], [0.69, 3.065, 5.901], [9.98, 10.101, 7.404], [4.397, 5.188, 6.143], [5.275, 0.058, 9.931], [5.972, 9.227, 9.232], [7.031, 5.352, 10.368], [5.934, 4.643, 5.94], [2.359, 10.478, 5.878], [3.961, 5.355, 7.712], [3.424, 9.337, 5.456], [2.252, 0.192, 7.51], [2.692, 1.472, 5.283], [4.458, 0.77, 8.718], [8.807, 7.499, 6.602], [10.143, 7.243, 7.465], [4.354, 6.725, 5.528], [0.02, 7.565, 10.21], [8.168, 3.06, 10.083], [10.385, 1.122, 13.992], [9.003, 0.622, 8.185], [7.481, 0.161, 7.756], [3.512, 8.002, 12.309], [4.106, 5.034, 23.059], [5.256, 3.283, 23.484], [8.286, 8.313, 19.378], [5.525, 3.283, 17.808], [0.756, 10.293, 17.889], [0.516, 3.197, 17.972], [10.506, 3.293, 23.488], [1.545, 4.937, 17.928], [4.23, 6.746, 19.663], [1.732, 3.224, 19.842], [2.814, 3.291, 23.435], [9.202, 5.318, 17.476], [5.577, 5.034, 21.67], [7.207, 10.269, 19.506], [9.42, 6.704, 19.642], [5.576, 8.536, 21.668], [10.503, 10.292, 23.483], [5.67, 10.427, 17.975], [8.061, 10.29, 23.433], [8.103, 8.54, 21.476], [5.577, 1.538, 21.665], [6.998, 1.773, 17.659], [2.811, 10.288, 23.43], [9.812, 9.019, 18.382], [2.047, 8.612, 17.794], [2.855, 1.543, 21.475], [1.865, 1.612, 17.758], [2.854, 8.542, 21.471], [9.433, 3.412, 19.333], [5.253, 10.287, 23.48], [5.251, 6.785, 23.483], [5.994, 9.212, 13.44], [5.603, 6.762, 18.16], [1.442, 10.293, 21.957], [3.132, 1.579, 19.36], [8.104, 5.039, 21.478], [10.502, 6.789, 23.484], [6.726, 4.983, 17.868], [8.059, 6.793, 23.434], [9.742, 1.28, 18.055], [6.695, 3.287, 21.958], [8.218, 1.732, 19.319], [1.445, 3.293, 21.96], [4.759, 8.58, 17.952], [6.86, 6.771, 19.849], [8.106, 1.542, 21.477], [7.454, 7.723, 17.59], [8.063, 3.29, 23.435], [2.922, 5.1, 19.374], [4.104, 8.536, 23.056], [9.354, 8.54, 23.061], [8.24, 5.055, 19.289], [6.691, 6.786, 21.959], [9.357, 5.039, 23.062], [2.81, 6.792, 23.426], [4.109, 1.536, 23.059], [1.752, 6.833, 19.841], [8.111, 6.413, 16.089], [6.692, 10.288, 21.958], [0.326, 8.542, 21.671], [4.212, 3.386, 19.322], [6.918, 3.266, 19.795], [4.331, 10.379, 19.591], [4.104, 5.369, 17.606], [9.358, 1.542, 23.062], [3.203, 8.551, 19.407], [0.327, 1.545, 21.672], [2.855, 5.036, 21.473], [1.44, 6.79, 21.955], [9.979, 7.087, 15.69], [4.462, 1.463, 17.641], [0.325, 5.041, 21.669], [1.738, 10.348, 19.791], [8.674, 2.183, 15.692], [9.27, 3.544, 13.515], [9.963, 9.211, 14.457], [0.886, 5.507, 14.027], [4.89, 3.775, 15.906], [2.011, 1.525, 15.064], [0.675, 7.701, 13.001], [7.346, 7.818, 12.295], [0.376, 3.184, 16.039], [8.504, 6.014, 12.887], [0.866, 10.092, 15.953], [2.564, 3.424, 10.984], [0.414, 6.893, 17.887], [8.06, 10.539, 14.822], [3.89, 8.392, 14.923], [5.558, 6.506, 15.953], [9.269, 8.985, 12.008]]}, "notes_on_the_results": {"known_limit": "Where our DFT code holds a lanthanide's 4f shell in the core, it uses pslibrary's PAW files with an added f projector. That projector was set by agreement with VASP, so a repeat in VASP isn't wholly independent. "}, "run_times": ["melt and quench of 2 cells with the learned potential PET-MAD, 64 runs (162 atoms): 2,085 to 5,682 s each on 4 vCPUs (AMD EPYC, Intel Xeon).", "r²SCAN relaxation in our DFT code, 128 runs (162 atoms): 158 to 825 s each on 16 vCPUs (AMD EPYC, Intel Xeon).", "HSE06 single point in our DFT code, 4 runs (162 atoms): 717 to 1,024 s each on 16 vCPUs (Intel Xeon)."]}